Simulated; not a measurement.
{"formula": "Mn(NO3)2", "space_group": "Pa-3", "property": "electronic permittivity and Born charges", "method": {"name": "HSE06 perturbation theory, with the ions held, on the structure from r²SCAN+U (U = 1.7 eV on Mn), in its magnetic order and averaged over that order's domains", "program": "dft", "known_error": "In our tests of HSE06 on 15 magnetic insulators, beside four in which it gave no value or didn't finish, the electronic permittivity was typically 6% from the measured one, and no crystal's mean error was much over 10%, except in two compounds of Eu, whose values were 20 and 51% too high."}, "notes": ["The indices and the reflectance, at normal incidence, hold well below the gap and above the vibrations, and the polarisability is by Clausius and Mossotti's relation.", "Tensors have x along a and y in the plane of a and b, and a Born tensor is that of the atom at its site's listed position, with a row for each direction of the field.", "The structure's stability wasn't tested in HSE06.", "The remaining notes are on the crystal's structure and ground state.", "In our tests on oxides of divalent Mn or Ni, the gap in r²SCAN with a U was mostly too narrow, by up to 1.8 eV.", "r²SCAN+U can choose the wrong magnetic order, or give one to a crystal that really has none."], "caution": "The crystal's structure or ground state is in some doubt; see the notes after the results.", "values": {"electronic_permittivity": 2.53, "refractive_index": 1.59, "principal_refractive_indices": [1.591, 1.591, 1.591], "birefringence": 0.0, "reflectance_below_the_gap": 0.052, "electronic_polarisability_Å3_per_formula_unit": 9.08, "electronic_permittivity_tensor": [[2.53, 0, 0], [0, 2.53, 0], [0, 0, 2.53]], "born_charges_e": [{"site": "Mn", "mean": 2.62, "tensor": [[2.62, 0, -0.24], [-0.24, 2.62, 0], [0, -0.24, 2.62]]}, {"site": "N", "mean": 2.18, "tensor": [[2.18, -0.6, -1.28], [-1.28, 2.18, -0.6], [-0.6, -1.28, 2.18]]}, {"site": "O", "mean": -1.16, "tensor": [[-1.31, -0.8, -0.1], [-0.98, -1.51, 0.24], [0.04, 0.35, -0.67]]}]}, "structure": {"cell": {"a": 7.664}, "sites": [["Mn", "4a", 0, 0, 0], ["N", "8c", 0.3268, 0.3268, 0.3268], ["O", "24d", 0.0534, 0.7168, 0.3172]], "relaxed_in": "r²SCAN+U (U = 1.7 eV on Mn)", "starting_structure": "a measured one from the Crystallography Open Database"}, "ground_state": {"method": "r²SCAN+U", "program": "dft", "energy_above_hull_meV_per_atom": 0, "magnetic_order": "antiferromagnetic"}, "notes_on_the_results": {"notes": ["The remaining notes are on the crystal's structure and ground state.", "Its volume ends 6% larger than in the measured structure from which it began, which is beyond the usual error."]}, "run_times": {"this_property": ["HSE06 single point (36 atoms, 2×2×2 k-mesh, spin-polarised): 47 s on 16 vCPUs (AMD EPYC).", "HSE06 DFPT permittivity and Born charges with their ground state (36 atoms, 2×2×2 k-mesh, spin-polarised): 46 min on 32 vCPUs (Intel Xeon).", "Together these used 25 vCPU-hours."]}}